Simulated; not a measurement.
{"formula": "Ag2In5", "space_group": "I4/mmm", "property": "electric field gradients and quadrupole couplings", "method": {"name": "r²SCAN", "program": "dft", "known_error": "In our tests on 74 crystals, 83 quadrupole couplings of various elements lay typically 10% from the measured ones, and within 25% four times in five, though small ones can be far off."}, "notes": ["Spin–orbit coupling is left out, which can move the gradients at and beside In. In our tests it moved some heavy elements' by next to nothing, and Bi's in Bi₂Se₃ by over half."], "caution": "Some of these results are doubtful; see the notes after them.", "values": {"sites": null}, "structure": {"cell": {"a": 3.396, "c": 28.316}, "sites": [["Ag", "4e", 0, 0, 0.2772], ["In", "2a", 0, 0, 0], ["In", "4e", 0, 0, 0.161], ["In", "4e", 0, 0, 0.4185]], "relaxed_in": "r²SCAN", "starting_structure": "a calculated one from the Alexandria database"}, "ground_state": {"method": "r²SCAN", "program": "dft", "energy_above_hull_meV_per_atom": 70, "magnetic_order": "none"}, "notes_on_the_results": {"notes": ["The gradients are for atoms at rest. Vzz is the tensor's principal value of largest size, in 10²¹ V/m², and η its asymmetry. C_Q is the size of eQVzz/h, for ¹¹⁵In, which has spin 9/2 and Q = +772 mb (Stone, IAEA, INDC(NDS)-0833, 2021). A site's number counts its element's sites in the structure's order. None is given as a value, since a gradient at In didn't settle.", "The gradient at In1 didn't settle, since its Vzz of about +0.45 changes by 0.25 on a coarser mesh of k-points.", "At In2, Vzz = −2.66 along c (towards a neighbouring Ag) and η = 0, so ¹¹⁵In has C_Q = 49.6 MHz and its highest NQR line at 8.27 MHz. A coarser mesh of k-points changes it by 6%.", "The gradient at In3 didn't settle, since its Vzz of about −0.22 changes by 0.17 on a coarser mesh of k-points.", "By Löwdin's projections, In2's p orbital along the axis of Vzz holds 0.77 electrons, and the two across it 0.66 each on average. These counts move charge from anions to cations, so they compare only between sites with like neighbours, and to about 0.03 electron. In our tests an imbalance of under 0.2 electron followed the gradient poorly.", "Vzz at other sites: Ag +1.81.", "At another element's site that isn't called unsure, a coarser mesh of k-points may change the gradient by up to a quarter, or by 0.04 × 10²¹ V/m² where it is small."]}, "run_times": {"this_property": ["r²SCAN single point with electric field gradients (7 atoms, 2,304 k-points): 8 s on 16 vCPUs (AMD EPYC).", "r²SCAN single point with electric field gradients (7 atoms, 1,323 k-points): 22 s on 4 vCPUs (AMD EPYC).", "r²SCAN single point (7 atoms, 675 k-points): 19 s on 4 vCPUs (AMD EPYC).", "Together these used 4.9 vCPU-minutes."]}}